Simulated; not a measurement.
{"formula": "Ca2PdAuP2", "space_group": "P-6m2", "property": "electric field gradients and quadrupole couplings", "method": {"name": "r²SCAN", "program": "dft", "known_error": "These runs use's own PAW data, which differ from the ground state's."}, "notes": ["The gradients are for atoms at rest. Vzz is the tensor's principal value of largest size. A coupling is the size of eQVzz/h, for the isotope's tabulated quadrupole moment Q (Stone, IAEA, INDC(NDS)-0833, 2021). A site's number counts its element's sites in the structure's order.", "Spin–orbit coupling is left out, which can move the gradients at and beside Au. In our tests it moved some heavy elements' by next to nothing, and Bi's in Bi₂Se₃ by over half."], "caution": "Some of these results are doubtful; see the notes after them.", "values": {"sites": {"Ca": {"Vzz_1e21_V_per_m2": -0.34, "asymmetry": 0.0, "isotope": "43Ca", "quadrupole_coupling_size_MHz": 0.331, "highest_NQR_line_MHz": 0.071}, "Pd": {"Vzz_1e21_V_per_m2": null}, "Au": {"Vzz_1e21_V_per_m2": 46.4, "asymmetry": 0.0, "Vzz_axis": "along c", "isotope": "197Au", "quadrupole_coupling_size_MHz": 614, "highest_NQR_line_MHz": 307}, "P1": {"Vzz_1e21_V_per_m2": -6.13, "asymmetry": 0.0}, "P2": {"Vzz_1e21_V_per_m2": -4.26, "asymmetry": 0.0}}}, "structure": {"cell": {"a": 4.15, "c": 8.194}, "sites": [["Ca", "2g", 0, 0, 0.2407], ["Pd", "1c", "1/3", "2/3", 0], ["Au", "1f", "2/3", "1/3", 0.5], ["P", "1d", "1/3", "2/3", 0.5], ["P", "1e", "2/3", "1/3", 0]], "relaxed_in": "r²SCAN", "starting_structure": "a calculated one from the Open Quantum Materials Database"}, "ground_state": {"method": "r²SCAN", "program": "dft", "energy_above_hull_meV_per_atom": 0, "magnetic_order": "none"}, "notes_on_the_results": {"notes": ["In 10²¹ V/m², Vzz comes out as +8.31 (asymmetry 0.00) at Pd. That isn't given as a value, since it's what is left of large parts that cancel, on which our codes have disagreed.", "By Löwdin's projections in the DFT code, Au's d orbitals hold 9.58 electrons, and dxy + dx²−y² − (dxz + dyz)/2 − dz² is −0.09, with z along the axis of Vzz. These counts move charge from anions to cations, so they compare only between sites with like neighbours, and to about 0.03 electron. A positive imbalance makes Vzz more positive, but uneven p orbitals, which aren't counted, often outweigh it.", "The gradient at Au is less sure than the known error says. Those of linear gold(I) were 11 to 38% too small, and those of square-planar gold(III) up to 1.9 mm/s off, most of all where the measured one is near zero.", "At Ca, P1 and P2, a coarser mesh of k-points may change the gradient by up to a quarter, or by 0.04 × 10²¹ V/m² where it is small."]}, "run_times": {"this_property": ["r²SCAN single point with electric field gradients (6 atoms, 4,000 k-points): 77 s on 4 vCPUs (Intel Xeon).", "r²SCAN single point with electric field gradients on a coarser k-mesh as a check (6 atoms, 1,800 k-points): 20 s on 4 vCPUs (Intel Xeon).", "r²SCAN single point (6 atoms, 864 k-points): 19 s on 4 vCPUs (AMD EPYC).", "Together these used 7.7 vCPU-minutes."]}}